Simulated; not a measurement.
{"formula": "KAcTe2", "space_group": "P6_3/mmc", "property": "band gap", "method": {"name": "HSE06, without phonons or spin–orbit coupling, but for the values that name the coupling", "program": "dft", "known_error": "In our tests on 150 semiconductors to which it gave 1 to 4 eV, HSE06 missed the measured gap by 0.3 eV on average, and was up to about 1 eV too narrow in ionic ones."}, "notes": ["HSE06's band edges were sought on its k-mesh, at points where the ground state's bands lie at or near their edges, and where its own levels pointed to a narrower gap. So a place that symmetry doesn't fix is usually taken from those bands, and is only rough.", "The change that spin–orbit coupling makes to the gap is from HSE06 made self-consistent with it.", "In our tests on 16 gaps under 4 eV, HSE06 with the coupling was 0.2 eV narrower than measured on average, and it can be 1 eV narrower in an ionic crystal.", "Coordinates of k are in the reciprocal axes of the conventional cell."], "structure": {"cell": {"a": 4.795, "c": 16.511}, "sites": [["K", "2c", "1/3", "2/3", 0.25], ["Ac", "2a", 0, 0, 0], ["Te", "4f", "1/3", "2/3", 0.6126]], "relaxed_in": "r²SCAN+rVV10", "starting_structure": "a calculated one from the Alexandria database"}, "values": {"band_gap_eV": 2.44, "gap_type": "indirect", "valence_top_at": "near k = (0.11, 0.11, 0)", "conduction_bottom_at": "M", "least_direct_gap_eV": 2.82, "least_direct_gap_at": "M", "band_gap_with_spin_orbit_eV": 2.22, "least_direct_gap_with_spin_orbit_eV": 2.56}, "ground_state": {"method": "r²SCAN+rVV10", "program": "dft", "energy_above_hull_meV_per_atom": 14, "band_gap_eV": 2.09, "band_gap_with_spin_orbit_eV": 1.9, "magnetic_order": "none"}, "notes_on_the_results": {"notes": ["The remaining notes are on the crystal's structure and ground state.", "The crystal lies 14 meV per atom above another structure of this formula, one built by analogy with a form of KLaTe₂, in space group R-3m."]}, "run_times": {"this_property": ["HSE06 single point with band energies (8 atoms, 50 k-points, bands at 3 k-points): 36 s on 32 vCPUs (Intel Xeon).", "HSE06 single point with band energies (8 atoms, 16 k-points, bands at 1 k-point): 7 s on 16 vCPUs (AMD EPYC).", "HSE06+SOC single point with band energies (8 atoms, 16 k-points, bands at 1 k-point): 3.5 min on 32 vCPUs (Intel Xeon).", "Together these used 2.2 vCPU-hours."]}}